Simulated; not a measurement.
{"formula": "K2BeSi4O10", "space_group": "P2_1/c", "property": "Bader charges", "method": {"name": "r²SCAN, with Bader's analysis of the density", "program": "our DFT code", "known_error": "In our tests on over 100 crystals, our DFT code's and VASP's mean charges of an element differed by 0.01 e in the median, and by about 0.3 e at most, in perchlorates, where our DFT code's match a calculation with all the electrons."}, "notes": ["A Bader charge is not an oxidation state: in a salt it's usually smaller, and in an alloy it also counts how the atoms share the space.", "Our own script averages the atoms' charges, and gives any maximum of the density on a bond between two like atoms of a non-metal or metalloid to those atoms.", "The remaining notes are on the crystal's structure and ground state.", "The gap in r²SCAN is typically 20 to 30% too narrow, by our tests."], "values": {"mean_charges_e": {"K": 0.89, "Be": 1.77, "Si": 3.33, "O": -1.69}, "mean_basin_volumes_Å3": {"K": 20.8, "Be": 1.4, "Si": 2.8, "O": 17.6}}, "structure": {"cell": {"a": 6.963, "b": 9.742, "c": 15.048, "beta": 113.83}, "sites": [["K", "4e", 0.1068, 0.076, 0.3656], ["K", "4e", 0.135, 0.124, 0.0904], ["Be", "4e", 0.1518, 0.6334, 0.6944], ["Si", "4e", 0.2971, 0.0743, 0.8349], ["Si", "4e", 0.3325, 0.7353, 0.0655], ["Si", "4e", 0.3527, 0.7166, 0.3696], ["Si", "4e", 0.439, 0.0477, 0.6705], ["O", "4e", 0.0747, 0.0634, 0.8382], ["O", "4e", 0.1773, 0.6755, 0.5946], ["O", "4e", 0.1816, 0.7346, 0.2625], ["O", "4e", 0.2526, 0.7401, 0.9471], ["O", "4e", 0.2761, 0.0789, 0.7217], ["O", "4e", 0.3276, 0.5144, 0.7565], ["O", "4e", 0.3293, 0.5716, 0.0896], ["O", "4e", 0.4226, 0.2141, 0.8874], ["O", "4e", 0.4374, 0.1865, 0.607], ["O", "4e", 0.4423, 0.5591, 0.3893]], "relaxed_in": "r²SCAN", "starting_structure": "a calculated one from the Materials Project"}, "ground_state": {"method": "r²SCAN", "program": "our DFT code", "energy_above_hull_meV_per_atom": 0, "magnetic_order": "none"}, "run_times": {"this_property": ["Our DFT code, r²SCAN single point with Bader charges (68 atoms, 48 k-points): 72 s on 16 vCPUs (AMD EPYC)."]}}